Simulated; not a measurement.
{"formula": "LaY2NpO8", "space_group": "P2/m", "property": "effective masses", "method": {"name": "r²SCAN without spin–orbit coupling or phonons, as the bare bands' conductivity masses, averaged over each edge's carriers at 300 K", "program": "The DFT code and BoltzTraP2 26.3.1"}, "notes": ["A carrier's mass is the harmonic mean over directions.", "The distance to the next band is the least at one k-point, among the states within 0.1 eV of the edge.", "Values are capped at 50 mₑ. A heavier mass is only rough, and the interpolation's noise can make it far too light.", "In reality an actinide's 5f bands are much changed by spin–orbit coupling and by correlation, which are left out, so the figures for any edge that is made of them are only a rough guide.", "Coordinates of k are in the reciprocal axes of the conventional cell.", "The remaining notes are on the crystal's structure and ground state.", "The ground state's two gaps alone don't show whether spin–orbit coupling has inverted the bands.", "Where empty 5f levels set the gap, that in r²SCAN can be far narrower than a hybrid functional's, and we haven't tested it against measurement."], "caution": "Some of these results are doubtful; see the notes after them.", "values": {"electron_mass_mₑ": 3.2, "electron_masses_by_direction_mₑ": {"along a": 1.1, "normal to the ab plane": "over 50", "along b": "over 50"}, "electron_density_of_states_mass_mₑ": 8.7, "effective_density_of_conduction_states_at_300_K_per_cm3": 6.5e+20, "conduction_bottom_at": "zone-boundary point k = (0.5, 0.5, 0)", "distance_to_the_next_conduction_band_eV": 0.57, "hole_mass_mₑ": 1.5, "hole_masses_by_direction_mₑ": {"along c": 0.56, "normal to the bc plane": 8.9, "along b": 10}, "hole_density_of_states_mass_mₑ": 4.7, "effective_density_of_valence_states_at_300_K_per_cm3": 2.5e+20, "valence_top_at": "near k = (0.19, 0.5, −0.01)", "distance_to_the_next_valence_band_eV": 0.64}, "structure": {"cell": {"a": 3.926, "b": 7.501, "c": 5.4, "beta": 93.85}, "sites": [["La", "1a", 0, 0, 0], ["Y", "2l", 0.5, 0.245, 0.5], ["Np", "1b", 0, 0.5, 0], ["O", "2m", 0.4911, 0, 0.7372], ["O", "2n", 0.4562, 0.5, 0.2244], ["O", "4o", 0.0265, 0.2868, 0.7597]], "relaxed_in": "r²SCAN", "starting_structure": "a calculated one from the Alexandria database"}, "ground_state": {"method": "r²SCAN", "program": "dft", "energy_above_hull_meV_per_atom": 64, "magnetic_order": "none"}, "notes_on_the_results": {"notes": ["Electrons, whose edge lies at the zone-boundary point k = (0.5, 0.5, 0): 1.09 mₑ along a, 51 normal to the ab plane and 9000 along b, with a harmonic mean of 3.21. Their density-of-states mass, with all bands and valleys, is 8.71 mₑ. At the edge's own wavevector, the next band lies 0.66 eV higher. Among the states within 0.1 eV of the edge, that vertical distance falls to about 0.57 eV.", "The gap of these bands, 0.28 eV, is well under HSE06's with spin–orbit coupling, 1.19, so their edges may be other states than the real ones, or have other shapes."], "on_the_method": {"known_error": "We have no test on bands as narrow as its electrons', whose masses depend strongly on the functional, and whose real carriers often hop as small polarons."}}, "run_times": {"this_property": ["r²SCAN single point with band energies, 5 runs (12 atoms, 144 k-points): from 14 s (bands at 103 k-points) to 23 s (bands at 320 k-points) on 16 vCPUs (Intel Xeon), summing to 1.7 min.", "r²SCAN single point with band energies (12 atoms, 144 k-points, bands at 1 k-point): 35 s on 4 vCPUs (Intel Xeon).", "BoltzTraP2, band interpolation and Boltzmann transport (12 atoms, 3 bands, 625 irreducible k-points): 6 s on 4 vCPUs (AMD EPYC).", "Together these used 30 vCPU-minutes."]}}